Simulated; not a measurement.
{"formula": "La6Ru2Au", "space_group": "C2/m", "property": "Mössbauer parameters", "of": {"nucleus": "99Ru"}, "method": {"name": "r²SCAN", "program": "dft", "known_error": "In our tests its isomer shifts missed 11 measured ones by 0.06 mm/s on average, of a range of 1.9."}, "notes": ["The parameters are for atoms at rest. Velocities are for the γ ray of 89.4 keV. The coupling is eQVzz, for the excited level's tabulated quadrupole moment Q of +231 mb (Stone, IAEA, INDC(NDS)-0833, 2021).", "The isomer shift is against Ru metal, from the density at the nucleus by a straight line that is fitted to the measured shifts of 11 sites. Four of those are complex ions, which we calculated in salts of our own choice. We haven't compared this nucleus's calculated couplings with measured ones.", "Spin–orbit coupling is left out, which can move the gradients at and beside Au. In our tests it moved some heavy elements' by next to nothing, and Bi's in Bi₂Se₃ by over half."], "values": {"sites": {"Ru": {"isomer_shift_mm_per_s": -0.06, "quadrupole_coupling_mm_per_s": 1.2, "Vzz_1e21_V_per_m2": 15.5, "asymmetry": 0.36, "Vzz_axis": "towards a neighbouring La"}}}, "structure": {"cell": {"a": 10.586, "b": 5.273, "c": 9.238, "beta": 100.49}, "sites": [["La", "4i", 0.062, 0, 0.3369], ["La", "4i", 0.3145, 0, 0.8908], ["La", "4i", 0.3787, 0, 0.3419], ["Ru", "4i", 0.2754, 0, 0.6268], ["Au", "2a", 0, 0, 0]], "relaxed_in": "r²SCAN", "starting_structure": "a calculated one from the Alexandria database"}, "ground_state": {"method": "r²SCAN", "program": "dft", "energy_above_hull_meV_per_atom": 57, "magnetic_order": "none"}, "notes_on_the_results": {"notes": ["By Löwdin's projections, Ru's d orbitals hold 7.41 electrons, and dxy + dx²−y² − (dxz + dyz)/2 − dz² is +0.15, with z along the axis of Vzz. These counts move charge from anions to cations, so they compare only between sites with like neighbours, and to about 0.03 electron. A positive imbalance makes Vzz more positive, but uneven p orbitals, which aren't counted, often outweigh it."]}, "run_times": {"this_property": ["r²SCAN single point with electric field gradients, 2 runs (9 atoms): 21 s (720 k-points) and 39 s (1,600 k-points) on 16 vCPUs (AMD EPYC).", "r²SCAN single point (9 atoms, 384 k-points): 18 s on 16 vCPUs (AMD EPYC).", "Together these used 21 vCPU-minutes."]}}